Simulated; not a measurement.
{"conductor": "Re (hcp)", "boundary": "(21-31) twin boundary", "disorientation_deg": 32, "series": ["The resistance of grain boundaries in Re (hcp): twins by 180° about the boundary's normal", "The resistance of the (21-31) twin boundary in hcp conductors"], "method": "Landauer transmission at zero bias between two semi-infinite perfect crystals, from plane-wave PAW DFT in our DFT code, in r²SCAN, PBEsol, LAK (the meta-GGA of Lebeda, Aschebrock and Kümmel) and PBEsol+SOC (with spin–orbit coupling), all on one structure. The junction's potential comes from a slab of 110 atoms, with about 15 Å or more of each crystal, k-points that span 38 Å or more, a Gaussian smearing of 0.1 eV and no search for lower electronic states. Each crystal's potential comes from a bulk run of its own. The plane waves fade out smoothly around 420 eV in r²SCAN, 330 eV in PBEsol, 570 eV in LAK and 330 eV in PBEsol+SOC. The conductance per area, G, is averaged over the electrons' energies at 300 K, with the atoms at rest, and is summed over 951 inequivalent k-points in r²SCAN, which the program refined. With G₁ and G₂ the perfect crystals' ballistic conductances, the specific resistance is 1/G − (1/G₁ + 1/G₂)/2, a formula that takes the arriving electrons' directions to be randomised. 1 fΩ m² is 10⁻¹⁵ Ω m². In r²SCAN, PBEsol, LAK and PBEsol+SOC we left out the program's second self-consistent run, at 300 K and on refined k-points.", "structure_found_by": "The clean boundary is flat, ordered and at 0 K. 818 trials on interatomic potentials, ranked by the learned potential PET-MAD, proposed its forms. r²SCAN relaxed the best in a periodic bicrystal, whose boundaries are about 13 Å apart, and this is the lowest that ended soundly, or the simplest that ties with it. It was then set between two perfect crystals at r²SCAN's lattice, which were held at the offset of that bicrystal's grains, and r²SCAN relaxed the 19 Å between them again, in a slab with about 7 Å or more of each.", "tests": "On 15 ordered grain boundaries in 11 conductors, 25 Å of each crystal in the slab changed the resistance by at most 0.5%. Relaxing a region about 10 Å thicker around each of those boundaries changed its resistance by at most 2%. As a second code, SIESTA with TBtrans repeated 200 of our smaller ordered boundaries in PBEsol, on the same structures and by the same formula. Of those, 95 had a guest, and 183 were drawn at random. It gave no result on 2 more. Our DFT code's whole resistance differed from SIESTA's by a median 1.3%, and by at most 20%.", "lab_check": "This method missed its lab check. As a share of what measured polycrystals show for each boundary crossed, which is itself uncertain by up to twofold, the median resistance of clean coincidence boundaries was about 90% in Al, 20% in Cu and 20% in Ni. Against less certain measurements it was about 50% in Au and 80% in Mo. Aluminium's coherent twin resisted 9 times as much as in its one measurement, in each of two programs. Earlier studies by this method missed too, as real boundaries in bulk metals resisted more than the calculated ones.", "results": {"r²SCAN": {"specific_resistance_fOhm_m2": 1.52, "conductance_per_fOhm_m2": 0.415, "perfect_crystal's_ballistic_conductance_per_fOhm_m2": 1.13, "percent_of_channels_reflected": 63.3, "program's_estimate_of_the_k_sum's_error_in_the_conductance_percent": 0.7}, "PBEsol": {"specific_resistance_fOhm_m2": 1.43, "conductance_per_fOhm_m2": 0.4382, "perfect_crystal's_ballistic_conductance_per_fOhm_m2": 1.17, "percent_of_channels_reflected": 62.5, "program's_estimate_of_the_k_sum's_error_in_the_conductance_percent": 0.7}, "LAK": {"specific_resistance_fOhm_m2": 1.77, "conductance_per_fOhm_m2": 0.3666, "perfect_crystal's_ballistic_conductance_per_fOhm_m2": 1.04, "percent_of_channels_reflected": 64.9, "program's_estimate_of_the_k_sum's_error_in_the_conductance_percent": 0.7}, "PBEsol+SOC": {"specific_resistance_fOhm_m2": 1.79, "conductance_per_fOhm_m2": 0.3526, "perfect_crystal's_ballistic_conductance_per_fOhm_m2": 0.957, "percent_of_channels_reflected": 63.2, "program's_estimate_of_the_k_sum's_error_in_the_conductance_percent": 0.7}}, "range_across_methods_as_percent_of_their_mean": 22.5, "resistivity_that_one_such_boundary_across_a_line_every_10_nm_would_add_uOhm_cm": {"r²SCAN": 15.2, "PBEsol": 14.3, "LAK": 17.7, "PBEsol+SOC": 17.9}, "copper_calculated_likewise": {"boundary": "Σ5 (210)[001] symmetric tilt boundary", "specific_resistance_fOhm_m2": {"r²SCAN": 0.142, "PBEsol": 0.14, "LAK": 0.146}, "this_boundary's_over_that": {"r²SCAN": 11, "PBEsol": 10, "LAK": 12}}, "the_boundary": {"about": "In r²SCAN, for the clean boundary in the periodic bicrystal. A bond joins atoms within 3.32 Å. An atom is disturbed if its neighbours lie, as a root mean square, over a tenth of the shortest bond from their places in either grain.", "lattice_constants_A": [2.758, 2.758, 4.462], "energy_J_m2": 1.663, "excess_volume_A3_per_A2": 0.17, "repeat's_area_A2": 33.2, "the_boundary's_plane_is": "a glide plane", "disturbed_atoms_per_nm2": 42.1, "net_bonds_missing_per_nm2": 9.0, "shortest_distances_A": {"bicrystal": {"Re–Re": 2.5}, "bulk": {"Re–Re": 2.74}}}, "its_electrons": {"method": "r²SCAN", "percent_reflected_at_0.15_eV_below_the_Fermi_level_at_it_and_0.15_eV_above": [64, 63, 64], "least_and_most_Bader_charge_e": {"between_the_crystals": {"Re": [-0.08, 0.03]}, "in_the_lower_crystal": {"Re": 0.0}}}, "structure": {"repeat_in_the_plane_A": [[5.2457, 0.0, 0.0], [-1.6198, 6.3332, 0.0]], "lower_crystal": {"fills_the_heights_below_A": 3.183, "vectors_A": [[5.2457, 0.0, 0.0], [-1.6198, 6.3332, 0.0], [1.4503, 2.1729, 0.8849]], "atoms_A": [["Re", -0.085, 4.403, 6.354], ["Re", 1.088, 1.93, 6.207]]}, "atoms_between_A": [["Re", 0.37, 1.74, 3.563], ["Re", -0.81, 4.218, 3.7], ["Re", 1.825, 3.911, 4.44], ["Re", 2.262, 0.058, 4.585], ["Re", 3.281, 6.08, 5.318], ["Re", 3.716, 2.244, 5.476], ["Re", 1.098, 1.93, 6.232], ["Re", -0.078, 4.398, 6.368], ["Re", 2.557, 4.083, 7.128], ["Re", 2.973, 0.237, 7.197], ["Re", -1.208, 6.24, 7.935], ["Re", 4.422, 2.465, 8.146], ["Re", 1.818, 2.118, 8.91], ["Re", 0.641, 4.549, 9.085], ["Re", 3.756, 0.396, 9.691], ["Re", 3.225, 4.234, 9.919], ["Re", 1.226, 0.061, 10.487], ["Re", -0.112, 2.554, 10.829], ["Re", 2.673, 2.07, 11.588], ["Re", 4.378, 0.033, 12.092], ["Re", 1.29, 4.188, 12.304], ["Re", 3.912, 4.188, 12.818], ["Re", 1.755, 0.033, 13.031], ["Re", 0.05, 2.07, 13.534], ["Re", 2.511, 2.554, 14.294], ["Re", 3.849, 0.061, 14.636], ["Re", 0.603, 4.234, 15.204], ["Re", 1.133, 0.396, 15.432], ["Re", 3.264, 4.549, 16.038], ["Re", 4.44, 2.118, 16.212], ["Re", 1.799, 2.465, 16.977], ["Re", 1.415, 6.24, 17.188], ["Re", 0.35, 0.237, 17.926], ["Re", -0.066, 4.083, 17.995], ["Re", 2.545, 4.398, 18.755], ["Re", 3.721, 1.93, 18.89], ["Re", 1.093, 2.244, 19.647], ["Re", 0.659, 6.08, 19.805], ["Re", 4.885, 0.058, 20.538], ["Re", -0.797, 3.911, 20.683], ["Re", 1.813, 4.218, 21.423], ["Re", 2.993, 1.74, 21.559]], "upper_crystal": {"fills_the_heights_above_A": 21.939, "vectors_A": [[-5.2457, 0.0, 0.0], [1.6198, -6.3332, 0.0], [-1.4503, -2.1729, 0.8849]], "atoms_A": [["Re", 3.711, 1.93, 18.916], ["Re", 2.538, 4.403, 18.768]]}}, "run_times": ["r²SCAN relaxation between two leads, in our DFT code (74 atoms): 14 s on one H100.", "r²SCAN transmission in our DFT code (110 atoms): 118 s on one H100.", "PBEsol transmission in our DFT code (110 atoms): 124 s on one H100.", "LAK transmission in our DFT code (110 atoms): 127 s on one H100.", "PBEsol+SOC transmission in our DFT code (110 atoms): 623 s on one H100."]}